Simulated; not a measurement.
{"series": "Exchange of hydroxide, oxide or water for C₂H₂O₄, to give M(VI) with 1 × oxalate, at a net charge of −2", "what_changes": "the element M", "about": "These values are gathered from the members' own records, and the series may have further members that aren't given here. A pair of members is compared in the methods that have both. The methods disagree on it if two put it in opposite orders, each by more than any stated margin, and it's otherwise too close to tell if one is within that margin. Signs are counted likewise. A percentage is null where the mean size is within the margin. Agreement between methods doesn't show that they're right.", "quantities": [{"quantity": "log₁₀ K of exchange, with 12 outer waters", "methods_and_checks": ["Single points in def2-TZVPD and SMD water, with any CCSD(T) in a local approximation (DLPNO) and near its basis limit, on B3LYP-D4's structures and vibrations of the lowest forms that a learned potential proposed, at 25 °C. Any CCSD(T) has ωB97M-V's outer waters. All methods share their arrangements, which scatter by about 6 kJ/mol a solute, so small differences between members may be chance. We found too few measured constants of this sort to check it. As a rough guide, this is the check of our binding constants. Against 553 binding constants that were measured, or follow from measured constants, ωB97M-V's values with 12 outer waters were 2.5 powers of ten off on average (50% of their mean size), with a mean error of +1.8.", {"for": ["W"], "about": "The local approximation can err more for a metal's oxo ions than for other species. On seven such reactions it was within 0.04 eV of canonical CCSD(T) for four, and off by 1.0, 2.2 and 2.3 powers of ten for the rest, the last being for HMnO₄'s pKa with no outer waters, which it puts at −2.0 against the canonical −4.3 (about 50% off)."}], "members": [{"member": "Mo", "note": "[MoO₄]²⁻ + C₂H₂O₄ ⇌ [MoO₃(C₂O₄)(H₂O)]²⁻.", "ωB97M-V": 9.1, "PBE0-D3(BJ)": 5.6, "r²SCAN-D4": 7.2}, {"member": "W", "note": "[WO₄]²⁻ + C₂H₂O₄ ⇌ [WO₂(C₂O₄)(OH)₂]²⁻.", "ωB97M-V": 12.6, "PBE0-D3(BJ)": 9.1, "r²SCAN-D4": 10.7, "CCSD(T)": 11.0}], "agreement": {"margin": 0.5, "all methods": {"on_each_member's_sign": {"agree": 2, "disagree": 0}, "on_each_pair's_order": {"agree": 1, "disagree": 0}}, "PBE0-D3(BJ) against ωB97M-V": {"on_each_member's_sign": {"agree": 2, "disagree": 0}, "on_each_pair's_order": {"agree": 1, "disagree": 0}, "mean_difference": -3.5, "mean_absolute_difference_as_percent_of_the_mean_size": 32.3, "mean_absolute_difference_in_changes_between_members_as_percent_of_their_mean_size": 0.0}, "r²SCAN-D4 against ωB97M-V": {"on_each_member's_sign": {"agree": 2, "disagree": 0}, "on_each_pair's_order": {"agree": 1, "disagree": 0}, "mean_difference": -1.9, "mean_absolute_difference_as_percent_of_the_mean_size": 17.5, "mean_absolute_difference_in_changes_between_members_as_percent_of_their_mean_size": 0.0}}}, {"quantity": "log₁₀ K of exchange, with no outer waters", "methods_and_checks": ["Single points in def2-TZVPD and SMD water, with any CCSD(T) in a local approximation (DLPNO) and near its basis limit, on B3LYP-D4's structures and vibrations of the lowest forms that a learned potential proposed, at 25 °C. Each species' form was chosen by ωB97M-V, allowing for outer waters, and so needn't be its lowest without them, or in another method. We found too few measured constants of this sort to check it. As a rough guide, this is the check of our binding constants. Against 553 binding constants that were measured, or follow from measured constants, ωB97M-V's values with no outer waters were 9.3 powers of ten off on average (185% of their mean size), with a mean error of +9.3.", "The local approximation can err more for a metal's oxo ions than for other species. On seven such reactions it was within 0.04 eV of canonical CCSD(T) for four, and off by 1.0, 2.2 and 2.3 powers of ten for the rest, the last being for HMnO₄'s pKa with no outer waters, which it puts at −2.0 against the canonical −4.3 (about 50% off)."], "members": [{"member": "Mo", "note": "[MoO₄]²⁻ + C₂H₂O₄ ⇌ [MoO₃(C₂O₄)]²⁻ + H₂O.", "ωB97M-V": 13.4, "PBE0-D3(BJ)": 13.0, "r²SCAN-D4": 13.4, "LC-ωPBE-D3(BJ)": 13.8}, {"member": "W", "note": "[WO₄]²⁻ + C₂H₂O₄ ⇌ [WO₂(C₂O₄)(OH)₂]²⁻.", "ωB97M-V": 15.9, "PBE0-D3(BJ)": 14.1, "r²SCAN-D4": 15.9, "LC-ωPBE-D3(BJ)": 16.1, "CCSD(T)": 14.2}]}, {"quantity": "the product's shortest bond from the centre to that ligand, in Å", "methods_and_checks": ["B3LYP-D4 in C-PCM water, with no outer waters. Each species' form was chosen by ωB97M-V, allowing for outer waters, and so needn't be its lowest without them, or in another method."], "members": [{"member": "Mo", "note": "In [MoO₃(C₂O₄)]²⁻.", "B3LYP-D4": 2.102}, {"member": "W", "note": "In [WO₂(C₂O₄)(OH)₂]²⁻.", "B3LYP-D4": 2.234}]}]}